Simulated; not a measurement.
{"formula": "Pd4CuAu", "space_group": "P4/mmm", "property": "band gap", "method": {"name": "HSE06, without phonons or spin–orbit coupling", "program": "dft", "known_error": "In our tests HSE06 closed several narrow gaps, of up to 0.3 eV, and an optical one of 0.75 eV. A zero can also be false where the real crystal has a lower symmetry."}, "values": {"band_gap_eV": 0.0, "band_gap_with_spin_orbit_eV": null}, "structure": {"cell": {"a": 2.775, "c": 11.525}, "sites": [["Pd", "2g", 0, 0, 0.3198], ["Pd", "2h", 0.5, 0.5, 0.1486], ["Cu", "1a", 0, 0, 0], ["Au", "1d", 0.5, 0.5, 0.5]], "relaxed_in": "r²SCAN", "starting_structure": "a calculated one from the Alexandria database"}, "ground_state": {"method": "r²SCAN", "program": "dft", "energy_above_hull_meV_per_atom": 13, "band_gap_eV": 0.0, "band_gap_with_spin_orbit_eV": 0.0, "magnetic_order": "none"}, "notes_on_the_results": {"notes": ["HSE06 with spin–orbit coupling wasn't run, since so plain a metal would have no gap with it either."]}, "run_times": {"this_property": ["HSE06 single point with band energies (6 atoms, 200 k-points, bands at 7 k-points): 22 s on 16 vCPUs (AMD EPYC)."]}}